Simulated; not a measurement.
{"formula": "GdAl2", "space_group": "Fd-3m", "property": "the elastic constants, and the bulk, shear and Young's moduli", "method": {"name": "small strains, starting from the crystal as relaxed in r²SCAN+rVV10", "program": "our DFT code", "run_in": "r²SCAN+rVV10", "as_run": ["Our DFT code strained the relaxed crystal, in r²SCAN+rVV10."], "in_general": "The cell is strained slightly along each independent direction, its atoms are relaxed, and the elastic constants are read from the stresses, in the ground state's own method and magnetic order. The moduli are Hill's means for a dense polycrystal at 0 K. They say how a perfect crystal gives at first, and nothing of when it yields or breaks. Our DFT code, VASP or ABINIT gives the forces and stresses, and our own scripts fit the constants to them. Outside our DFT code they also relax the atoms, and they correct VASP's stress for its cutoff."}, "notes": ["Our DFT code strained the relaxed crystal, in r²SCAN+rVV10."], "structure": {"origin_choice": 2, "cell": {"a": 7.868}, "sites": [["Gd", "8a", 0.125, 0.125, 0.125], ["Al", "16d", 0.5, 0.5, 0.5]], "relaxed_in": "r²SCAN+rVV10", "starting_structure": "a calculated one from the Materials Project"}, "values": {"bulk_modulus_in_GPa": 83, "shear_modulus_in_GPa": 70, "Young's_modulus_in_GPa": 164}, "notes_on_the_results": {"notes": ["Elastic constants in GPa (atoms relaxed under strains of about 2%): C₁₁ = 181, C₁₂ = 34.4, C₄₄ = 68.0.", "A polycrystal, by Hill's mean: bulk modulus 83.2 GPa, shear modulus 70.0 GPa, Young's modulus 164 GPa, Poisson's ratio 0.17."]}, "run_times": {"this_calculation": ["Our DFT code, r²SCAN+rVV10 relaxation in a fixed cell for the elastic constants, 3 runs (6 atoms, 12×12×12 k-mesh, spin-polarised): from 9 s (1 step) to 2.0 min (3 steps) on 16 vCPUs, summing to 3.5 min."]}}